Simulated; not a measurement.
{"formula": "Li2PbCdF8", "space_group": "Cmmm", "property": "Bader charges", "method": {"name": "r²SCAN, with Bader's analysis of the density", "program": "our DFT code", "known_error": "In our tests on over 100 crystals, our DFT code's and VASP's mean charges of an element differed by 0.01 e in the median, and by about 0.3 e at most, in perchlorates, where our DFT code's match a calculation with all the electrons."}, "notes": ["Sites are numbered by element in the order of the structure's list, and are given only where an element's atoms differ by 0.05 e or more.", "A Bader charge is not an oxidation state: in a salt it's usually smaller, and in an alloy it also counts how the atoms share the space.", "Our own script averages the atoms' charges, and gives any maximum of the density on a bond between two like atoms of a non-metal or metalloid to those atoms.", "The values leave out spin–orbit coupling.", "The remaining notes are on the crystal's structure and ground state.", "The gap of a halide in r²SCAN is typically 25 to 35% too narrow, by our tests."], "values": {"mean_charges_e": {"Li": 0.92, "Pb": 2.51, "Cd": 1.51, "F": -0.73}, "charges_of_unlike_sites_e": {"F1": -0.67, "F2": -0.81, "F3": -0.72}, "mean_basin_volumes_Å3": {"Li": 3.2, "Pb": 13.0, "Cd": 14.6, "F": 15.1}}, "structure": {"cell": {"a": 6.506, "b": 6.797, "c": 6.981}, "sites": [["Li", "4k", 0, 0, 0.2952], ["Pb", "2b", 0.5, 0, 0], ["Cd", "2c", 0.5, 0, 0.5], ["F", "4i", 0, 0.2014, 0], ["F", "4j", 0, 0.1887, 0.5], ["F", "8o", 0.291, 0, 0.2312]], "relaxed_in": "r²SCAN", "starting_structure": "a calculated one from the Alexandria database"}, "ground_state": {"method": "r²SCAN", "program": "our DFT code", "energy_above_hull_meV_per_atom": 73, "magnetic_order": "none"}, "run_times": {"this_property": ["Our DFT code, r²SCAN single point with Bader charges (12 atoms, 256 k-points): 18 s on 4 vCPUs (Intel Xeon)."]}}